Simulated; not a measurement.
{"formula": "C12H10CdN2O8", "space_group": "P2/c", "property": "point defect", "of": {"defect": "N vacancy"}, "method": {"name": "HSE06 supercell at one k-point, with the atoms held where r²SCAN+rVV10 left them after a search in PBEsol, and corrected for its size", "program": "VASP 6.6.1, with our DFT code for the band gap and the permittivities, and pydefect 0.10.1 for the correction", "known_error": "Seven anion vacancies' levels were 0.5 eV from measured ones on average."}, "notes": ["Charges from +3 to −1 were calculated, in a supercell of 132 atoms whose images lie 11.0 Å apart. There, at one mean-value k-point, away from Γ, VASP relaxed 15 defect structures with PBEsol, and then, with r²SCAN+rVV10, the best at each charge that the defect held. A relaxation stops, often at its first step in the second functional, once it is predicted to gain under 4 meV more in the first or 8 meV in the second, and that gain is counted. One that runs out of steps may have up to 50 meV left. The size correction (after Kumagai and Oba) uses a static permittivity of 4.0 to 4.6 by axis.", "Only the nearest neighbours are listed, so longer bonds may be left out.", "The remaining notes are on the crystal's structure and ground state.", "The gap in r²SCAN+rVV10 is typically 20 to 30% too narrow, by our tests."], "caution": "Some of these results are doubtful; see the notes after them.", "values": {"host_band_gap_eV": 3.53, "stable_charges": [1, 0, -1], "transition_levels": [{"charges": "+1/0", "above_valence_band_eV": 1.81, "below_conduction_band_eV": 1.72}, {"charges": "0/-1", "above_valence_band_eV": 3.11, "below_conduction_band_eV": 0.42}]}, "structure": {"cell": {"a": 8.299, "b": 7.274, "c": 10.585, "beta": 93.49}, "sites": [["N", "4g", 0.3508, 0.131, 0.1302], ["H", "4g", 0.0816, 0.2535, 0.5337], ["H", "4g", 0.1197, 0.1005, 0.6403], ["H", "4g", 0.2014, 0.071, 0.9725], ["H", "4g", 0.3559, 0.3565, 0.5916], ["H", "4g", 0.3853, 0.2082, 0.8222], ["Cd", "2e", 0, 0.5786, 0.25], ["C", "4g", 0.2555, 0.3874, 0.3465], ["C", "4g", 0.3155, 0.1327, 0.0033], ["C", "4g", 0.4042, 0.2921, 0.3996], ["C", "4g", 0.4191, 0.2116, 0.9226], ["C", "4g", 0.4377, 0.2908, 0.5297], ["C", "4g", 0.488, 0.2137, 0.1806], ["O", "4g", 0.0405, 0.1951, 0.6095], ["O", "4g", 0.1315, 0.388, 0.41], ["O", "4g", 0.253, 0.0512, 0.2042], ["O", "4g", 0.2604, 0.4717, 0.2428]], "relaxed_in": "r²SCAN+rVV10", "starting_structure": "a measured one from the Crystallography Open Database"}, "ground_state": {"method": "r²SCAN+rVV10", "program": "our DFT code", "energy_above_hull_meV_per_atom": 294, "magnetic_order": "none"}, "notes_on_the_results": {"notes": ["VASP then ran HSE06 on three of the defect's structures and on the perfect cell, with the atoms held. Those are the states that were stable in r²SCAN or might become so, and the hybrid hasn't tested any other charge. The valence-band top is the perfect cell's highest level, moved by r²SCAN's step from its k-point to the true top, and the gap of 3.5 eV is HSE06's by our DFT code.", "As the Fermi level rises through the gap, the defect's charge goes from +1 to 0, then −1. (+1/0) lies 1.81 eV above the valence-band top and 1.72 eV below the conduction-band bottom. (0/−1) lies 3.11 eV above the valence-band top and 0.42 eV below the conduction-band bottom.", "Counting from the valence-band top, the study from r²SCAN+rVV10's energies, in the same gap, has (+1/0) at 1.62 eV; (0/−1) at 3.08 eV.", "At a charge of +1, one H atom nearby moves 1.4 Å away from the site, and then has 1 O at 0.97 Å, while one other H atom moves 0.9 Å towards the site, and 7 atoms have between them formed 2 H–O bonds of 0.97 to 1.05 Å, 1 C–O bond of 1.23 Å and 1 C–C bond of 1.52 Å. At a charge of 0, with one unpaired electron and 63% of the atoms' spin on one O and two C, one H atom nearby moves 1.3 Å, and then has 1 O at 1.02 Å, while one other H atom moves 0.7 Å towards the site, and 7 atoms have between them formed 2 H–O bonds of 1.02 to 1.05 Å, 1 C–O bond of 1.28 Å and 1 C–C bond of 1.47 Å. At a charge of −1, one H atom nearby moves 2.1 Å, into the empty site, and then has 1 C at 1.12 Å, while one other H atom moves 1.3 Å towards the site, and 4 atoms have between them formed 1 H–O bond of 1.17 Å, 1 C–O bond of 1.38 Å and 1 C–C bond of 1.52 Å.", "At a charge of +1, HSE06 leaves a force of 0.7 eV/Å, net of any in the perfect cell, on an atom, so that state might gain up to some tenths of an eV by relaxing.", "HSE06 often makes so wide a gap too narrow, by a few tenths of an eV or, in the widest, by over 2 eV, so levels may lie further from one edge or both than is given, and one just inside the true gap may be missed.", "The remaining notes are on the crystal's structure and ground state.", "Its volume ends 6% smaller than in the measured structure from which it began. The calculation leaves out thermal and zero-point expansion."]}, "run_times": {"this_property": ["Our DFT code, r²SCAN single point, 2 runs (66 atoms): 14 s (18 k-points) and 15 s (75 k-points) on 16 vCPUs (AMD EPYC).", "Our DFT code, r²SCAN single point with band energies, 4 runs (66 atoms): from 11 s (18 k-points, bands at 10 k-points) to 20 s (18 k-points, bands at 46 k-points) on 16 vCPUs, summing to 62 s.", "Our DFT code, HSE06 single point with band energies (66 atoms, 18 k-points, bands at 3 k-points): 5.5 min on 32 vCPUs (Intel Xeon).", "Our DFT code, r²SCAN DFPT Γ-point phonons, permittivity and Born charges with their ground state (66 atoms, 24 k-points, further k-points of its own for the field's response): 4.6 min on 16 vCPUs (Intel Xeon).", "pydefect, finite-size charge corrections, 18 runs: 2 to 4 s each on 4 vCPUs (AMD EPYC), summing to 50 s.", "Its runs, timed or not, include those on the perfect crystal, and the semilocal search for the defect's structures."]}}